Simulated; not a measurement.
{"formula": "Mg2Pt2Zn3", "space_group": "C2/m", "property": "electric field gradients and quadrupole couplings", "method": {"name": "r²SCAN", "program": "dft", "known_error": "These runs use's own PAW data, which differ from the ground state's."}, "notes": ["The gradients are for atoms at rest. Vzz is the tensor's principal value of largest size. A coupling is the size of eQVzz/h, for the isotope's tabulated quadrupole moment Q (Stone, IAEA, INDC(NDS)-0833, 2021). A site's number counts its element's sites in the structure's order.", "Spin–orbit coupling is left out, which can move the gradients at and beside Pt. In our tests it moved some heavy elements' by next to nothing, and Bi's in Bi₂Se₃ by over half.", "We haven't compared a gradient at Pt with measurement, so the known error doesn't cover it."], "caution": "Some of these results are doubtful; see the notes after them.", "structure": {"cell": {"a": 9.206, "b": 4.102, "c": 6.525, "beta": 110.68}, "sites": [["Mg", "4i", 0.3509, 0, 0.216], ["Pt", "4i", 0.3557, 0, 0.7956], ["Zn", "2a", 0, 0, 0], ["Zn", "4i", 0.1239, 0, 0.4422]], "relaxed_in": "r²SCAN", "starting_structure": "a calculated one from the Alexandria database"}, "values": {"sites": {"Mg": {"Vzz_1e21_V_per_m2": -1.48, "asymmetry": 0.54, "isotope": "25Mg", "quadrupole_coupling_size_MHz": 7.11, "highest_NQR_line_MHz": 2.03}, "Pt": {"Vzz_1e21_V_per_m2": 14.1, "asymmetry": 0.63, "Vzz_axis": "at 82° to its shortest bond (to Zn)"}, "Zn1": {"Vzz_1e21_V_per_m2": 10.6, "asymmetry": 0.34, "isotope": "67Zn", "quadrupole_coupling_size_MHz": 31.2, "highest_NQR_line_MHz": 9.15}, "Zn2": {"Vzz_1e21_V_per_m2": -4.43, "asymmetry": 0.62, "isotope": "67Zn", "quadrupole_coupling_size_MHz": 13.1, "highest_NQR_line_MHz": 3.68}}}, "ground_state": {"method": "r²SCAN", "program": "dft", "energy_above_hull_meV_per_atom": 37, "magnetic_order": "none"}, "notes_on_the_results": {"notes": ["By Löwdin's projections in the DFT code, Pt's d orbitals hold 9.46 electrons, and dxy + dx²−y² − (dxz + dyz)/2 − dz² is −0.07, with z along the axis of Vzz. These counts move charge from anions to cations, so they compare only between sites with like neighbours, and to about 0.03 electron. A positive imbalance makes Vzz more positive, but uneven p orbitals, which aren't counted, often outweigh it.", "The gradient at Pt is what is left of large parts that cancel.", "At Mg, Zn1 and Zn2, a coarser mesh of k-points may change the gradient by up to a quarter, or by 0.04 × 10²¹ V/m² where it is small."]}, "run_times": {"this_property": ["r²SCAN single point with electric field gradients (7 atoms, 3,520 k-points): 28 s on 16 vCPUs (Intel Xeon).", "r²SCAN single point with electric field gradients on a coarser k-mesh as a check (7 atoms, 1,920 k-points): 63 s on 4 vCPUs (Intel Xeon).", "r²SCAN single point (7 atoms, 800 k-points): 12 s on 16 vCPUs (AMD EPYC).", "Together these used 15 vCPU-minutes."]}}